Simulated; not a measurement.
{"formula": "Zr2FeCo", "space_group": "P4/mmm", "property": "Bader charges", "method": {"name": "r²SCAN, with Bader's analysis of the density", "program": "our DFT code", "known_error": "In our tests on over 100 crystals, our DFT code's and VASP's mean charges of an element differed by 0.01 e in the median, and by about 0.3 e at most, in perchlorates, where our DFT code's match a calculation with all the electrons."}, "notes": ["A Bader charge is not an oxidation state: in a salt it's usually smaller, and in an alloy it also counts how the atoms share the space.", "Our own script averages the atoms' charges, and gives any maximum of the density on a bond between two like atoms of a non-metal or metalloid to those atoms.", "Electrons between the atoms, as in an electride, count as an atom's unless the density has a maximum there.", "The remaining notes are on the crystal's structure and ground state.", "r²SCAN puts the magnetic metals Cr, Fe and Co too low in energy beside many of their compounds, so one that has been made can seem unstable, most of all where that element is among its competing phases.", "r²SCAN can give a metal moments that are too large, or that the real one lacks, and can choose the wrong order."], "values": {"mean_charges_e": {"Zr": 1.3, "Fe": -1.27, "Co": -1.34}, "mean_basin_volumes_Å3": {"Zr": 14.4, "Fe": 18.3, "Co": 18.4}}, "structure": {"cell": {"a": 4.528, "c": 3.201}, "sites": [["Zr", "2e", 0, 0.5, 0.5], ["Fe", "1a", 0, 0, 0], ["Co", "1c", 0.5, 0.5, 0]], "relaxed_in": "r²SCAN", "starting_structure": "a calculated one from the Alexandria database"}, "ground_state": {"method": "r²SCAN", "program": "our DFT code", "energy_above_hull_meV_per_atom": 52, "magnetic_order": "ferromagnetic"}, "run_times": {"this_property": ["Our DFT code, r²SCAN single point with Bader charges (4 atoms, 3,456 k-points, spin-polarised): 2.6 min on 4 vCPUs (Intel Xeon)."]}}